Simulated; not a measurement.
{"formula": "NH4Be2(BO3)F2", "space_group": "R3", "property": "large polarons", "method": {"name": "r²SCAN+rVV10, by Fröhlich's model and Feynman's solution of it, from the band masses, the Born charges and the vibrations at Γ, with the response to a field in r²SCAN", "program": "dft", "known_error": "In our tests on six simple semiconductors and halides, the electrons' coupling lay within 20% of the value that follows from measurements in five (listed by Devreese, arXiv:cond-mat/0004497) and was half of it in CuCl (whose measured phonon we took from memory), and holes, edges of d or f bands and compounds of Pb, Bi or Po weren't tested."}, "notes": ["Masses are in electron masses, at the polar phonons' energy from each band edge, and α is the Fröhlich coupling. The model leaves out short-range forces, which can trap a carrier whatever its α.", "Here k is in the reciprocal vectors of the cell that is given.", "The remaining notes are on the crystal's structure and ground state.", "The gap in r²SCAN+rVV10 is typically 20 to 30% too narrow, by our tests."], "values": {"electron_frohlich_coupling": 2.68, "electron_polaron_binding_meV": 222, "electron_polaron_mass_m_e": 1.0, "hole_frohlich_coupling": 7.8, "hole_polaron_binding_meV": null, "hole_polaron_mass_m_e": null, "mean_longitudinal_polar_phonon_meV": 80}, "structure": {"cell": {"a": 4.439, "c": 18.847}, "sites": [["N", "3a", 0, 0, 0], ["H", "3a", 0, 0, 0.0538], ["H", "9b", 0.08, 0.5424, 0.6493], ["Be", "3a", 0, 0, 0.1939], ["Be", "3a", 0, 0, 0.8011], ["B", "3a", 0, 0, 0.4986], ["O", "9b", 0.025, 0.6679, 0.1653], ["F", "3a", 0, 0, 0.2762], ["F", "3a", 0, 0, 0.7213]], "relaxed_in": "r²SCAN+rVV10", "starting_structure": "a calculated one from the Open Quantum Materials Database"}, "ground_state": {"method": "r²SCAN+rVV10", "program": "dft", "energy_above_hull_meV_per_atom": 0, "magnetic_order": "none"}, "notes_on_the_results": {"notes": ["ε∞ is 2.23 and ε₀ is 5.09, and 1/ε∞ − 1/ε₀, as a mean over directions, is 0.252. The longitudinal polar modes that screen most lie between 31 and 181 meV. One mean stands for them only roughly.", "Electrons, at Γ: the conductivity mass is 0.58, and α uses ⟨√m⟩² = 0.57. Summed over the polar modes, α is 2.68, and with a mean phonon of 80 meV the length √(ħ/2mω) is 9.1 Å. The polaron is bound by 222 meV, and its mass is 1.0.", "Holes, at a point near k = (0, 0, 0.9): the conductivity mass is 4.3, and α uses ⟨√m⟩² = 4.6, over 2 bands. Summed over the polar modes, α is 7.80, and with a mean phonon of 77 meV the length √(ħ/2mω) is 3.3 Å. The polaron is bound by 717 meV, and its mass is 240. With the band's anisotropy, the coupling adds to the polaron's mass, to first order, as α = 10.18 would in a round band. The bands' mixing, which is left out, would make the polaron heavier. By direction and band, the masses run from about 2.1 to 68 or more, so one mass stands for them only roughly. The polaron's binding and mass count as no value, since so strongly coupled a carrier may well trap itself and hop, which a large polaron's model doesn't describe. At Γ the valence bands are within 0.03 eV of this edge, which a parabola with that conductivity mass wouldn't be, so the holes' values are rough.", "Each band within 0.12 eV of an edge is calculated out to 0.4 Å⁻¹ from it, and interpolated smoothly between the calculated directions. The conductivity mass is from the carriers' mean squared speed in those bands, by Boltzmann's weights. Their kT is set to two fifths of the phonons' energy, so that a parabolic band's current would be carried at that energy.", "For the coupling and the range of masses, a band is taken as a parabola in each direction, which understates α and the polaron's mass where it flattens further out. Where it doesn't reach the phonons' energy, the parabola is fitted where it comes nearest to that, and is rough. In the coupling, a split-off band counts by its Boltzmann factor at 300 K, or is left out if it's over 0.04 eV away and flat in some direction. A polaron's mass is the conductivity mass times the factor that Feynman's whole solution gives for the ellipsoid that best fits its band."]}, "run_times": {"this_property": ["r²SCAN+rVV10 finite-difference Γ-point phonons with their ground state (13 atoms, 81 k-points): 35 s on 16 vCPUs (AMD EPYC).", "r²SCAN DFPT permittivity and Born charges with their ground state (13 atoms, 81 k-points, further k-points of its own for the field's response): 9 s on 16 vCPUs (AMD EPYC).", "r²SCAN+rVV10 single point with band energies (13 atoms, 81 k-points, bands at 77 k-points): 11 s on 4 vCPUs (AMD EPYC).", "r²SCAN+rVV10 single point with band energies (13 atoms, 81 k-points, bands at 133 k-points): 7 s on 16 vCPUs (AMD EPYC).", "Together these used 14 vCPU-minutes."]}}